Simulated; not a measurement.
{"formula": "CaSnSeS", "space_group": "Pmm2", "property": "refractive index and optical absorption", "method": {"name": "r²SCAN+rVV10 by independent particles, moved to HSE06's gap, without excitons, local fields, phonons or spin–orbit coupling", "program": "dft", "known_error": "In our tests on 54 crystals with direct gaps over 1.2 eV, it missed the refractive index measured below the gap by 3% on average, while Abbe numbers were about a quarter too high, and absorption near the edge was often only half the measured."}, "notes": ["Coordinates of k are in the reciprocal axes of the conventional cell.", "The remaining notes are on the crystal's structure and ground state.", "With spin–orbit coupling a gap in r²SCAN+rVV10 is usually too narrow, so it needn't be nearer the real one than the gap without."], "caution": "Some of these results are doubtful; see the notes after them.", "values": {"refractive_index_at_long_wavelengths": 3.95, "electronic_permittivity": 15.6, "refractive_index_at_589_nm": 3.65, "refractive_index_at_589_nm_by_polarisation": {"along a": 3.49, "along b": 4.13, "along c": 3.34}, "birefringence_at_long_wavelengths": 0.646, "birefringence_at_589_nm": 0.795, "abbe_number": null, "onset_of_direct_absorption_at_1_per_μm_eV": 0.42, "onset_above_band_gap_eV": 0.19, "onset_of_direct_absorption_at_10_per_μm_eV": 1.29, "direct_absorption_at_589_nm_per_μm": 37, "efficiency_of_an_ideal_solar_cell_0.5_μm_thick_by_direct_absorption_percent": 2.1}, "structure": {"cell": {"a": 4.124, "b": 5.866, "c": 4.182}, "sites": [["Ca", "1a", 0, 0, 0], ["Sn", "1d", 0.5, 0.5, 0.4677], ["Se", "1c", 0.5, 0, 0.497], ["S", "1b", 0, 0.5, 0.033]], "relaxed_in": "r²SCAN+rVV10", "starting_structure": "a calculated one from the Alexandria database"}, "ground_state": {"method": "r²SCAN+rVV10", "program": "dft", "energy_above_hull_meV_per_atom": 82, "magnetic_order": "none"}, "notes_on_the_results": {"notes": ["Every transition is moved up by 0.15 eV, which makes the least direct gap 0.32 eV, as in HSE06. The band gap in HSE06 is 0.22 eV, and without phonons nothing is absorbed between the two.", "The transition across r²SCAN+rVV10's least direct gap, at the zone-boundary point k = (0.5, 0.5, 0), is allowed: its Kane energy 2|p|²/m is 1.54 eV, as a mean over polarisations (4.6 along a, 0.00 along b and 0.00 along c).", "Some polarisation reaches 1 per μm at 0.38 eV, and at 0.47 eV all of them do, a spread of 0.09 eV. By axis, it is first reached at 0.38 eV along a, 0.47 eV along b and 0.42 eV along c.", "Up to 7 eV, the mean ε₂, smoothed, has peaks of 13 at 2.4 eV, 8.9 at 4.2 eV and 8.0 at 5.3 eV.", "Light of 589 nm lies above the direct gap, so the index there is the real part of a complex one, which we haven't tested and which can change fast with the wavelength. The mean index doesn't rise from 656 nm to 486, where it is 3.95 and 3.09, so it has no Abbe number.", "Sunlight (AM1.5G) offers 69.0 mA/cm² above the band gap of 0.22 eV, of which a film 500 nm thick on a mirror, with no reflection at its front, absorbs 66.6 by direct transitions. With only the radiative loss of a perfect absorber with that gap, a film's efficiency would be 2.1%.", "Spin–orbit coupling, which is left out, narrows the least direct gap by 0.08 eV, and may move the onsets by as much. A solar cell's efficiency could be far from this one.", "Spin–orbit coupling may invert these bands, which would make this spectrum's edge false.", "The onsets share the error of HSE06's gap. In our tests on 27 semiconductors to which it gave under 1 eV, HSE06 missed the measured gap by 0.2 eV on average.", "The remaining notes are on the crystal's structure and ground state.", "In r²SCAN+rVV10, a gap as narrow as this crystal's is often half the real one, or less."]}, "run_times": {"this_property": ["HSE06 single point with band energies, 3 runs (4 atoms, 245 k-points): from 18 s (bands at 6 k-points) to 29 s (bands at 7 k-points) on 16 vCPUs (AMD EPYC), summing to 73 s.", "r²SCAN+rVV10 single point with independent-particle optics, 2 runs (4 atoms, 288 k-points): 16 s (1 k-point for the optics, 11 empty bands) and 7.0 min (25 empty bands) on 4 vCPUs (AMD EPYC).", "Together these used 49 vCPU-minutes."]}}